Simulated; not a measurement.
{"formula": "AgSnO(AsO4)", "space_group": "C2/c", "property": "point defect", "of": {"defect": "Ag vacancy"}, "method": {"name": "r²SCAN supercell at one k-point, searched from several starting structures in PBEsol, corrected for its size, and set against HSE06's band edges", "program": "VASP 6.6.1, with our DFT code for the band edges and the permittivity, and pydefect 0.10.1 for the correction", "known_error": "This sort of defect wasn't checked systematically, but donors' levels deeper than 0.1 eV were 0.4 eV from measured ones on average, and anion vacancies' 0.6 eV, and localised holes were up to 0.8 eV too deep; formation energies were 0.5 eV off for Schottky and Frenkel pairs, nearly all in halides, and a like calculation of neutral oxygen vacancies was 0.8 eV off."}, "notes": ["Charges from +1 to −1 were calculated, in a supercell of 80 atoms whose images lie 10.4 Å apart. There, at one mean-value k-point, away from Γ, VASP relaxed six defect structures with PBEsol, and then, with r²SCAN, the best at each charge that the defect held. A relaxation stops, often at its first step in the second functional, once it is predicted to gain under 4 meV more in the first or 8 meV in the second, and that gain is counted. One that runs out of steps may have up to 50 meV left. The size correction (after Kumagai and Oba) uses a static permittivity of 9.2 to 11.6 by axis.", "The remaining notes are on the crystal's structure and ground state.", "r²SCAN puts Cu's and Ag's filled d levels too high, so such a compound's gap is typically 0.8 to 1.5 eV too narrow, and can close."], "caution": "Some of these results are doubtful; see the notes after them.", "values": {"host_band_gap_eV": 2.3, "stable_charges": [0, -1], "further_charges_may_be_stable": true, "transition_levels": [{"charges": "0/-1", "above_valence_band_eV": 1.06, "below_conduction_band_eV": 1.23, "kind": "hole localised at the defect"}], "formation_energy_with_fermi_level_at_valence_band_top_eV": {"0": 0.94, "-1": 2.0}, "formation_energy_with_fermi_level_in_mid_gap_eV": 0.85, "growth_for_these_energies": {"chemical_potentials_from_elements_at_0_K_eV": {"Ag": 0.0}, "in_equilibrium_with": ["elemental Ag", "solid SnO₂ from the Materials Project", "solid SnAs₂O₇ (structure by analogy)", "solid Ag₃AsO₄ (structure by analogy)"]}, "unpaired_electrons": {"0": 1, "-1": 0}, "capture_of_a_carrier": {"charge_before": 0, "captures": "electron", "zero_phonon_line_eV": 1.23, "relaxation_energy_eV": 0.8, "mean_phonon_energy_meV": 53, "huang_rhys_factor": 15.2, "classical_barrier_to_nonradiative_capture_eV": 0.06, "emission_peak_if_radiative_eV": null, "emission_width_at_300_K_eV": null}}, "structure": {"cell": {"a": 6.998, "b": 9.05, "c": 7.32, "beta": 114.95}, "sites": [["Ag", "4e", 0, 0.3321, 0.25], ["Sn", "4a", 0, 0, 0], ["As", "4e", 0, 0.6819, 0.25], ["O", "4e", 0, 0.0788, 0.25], ["O", "8f", 0.1032, 0.2114, 0.6235], ["O", "8f", 0.1838, 0.4315, 0.9159]], "relaxed_in": "r²SCAN", "starting_structure": "a calculated one from the Alexandria database"}, "ground_state": {"method": "r²SCAN", "program": "our DFT code", "energy_above_hull_meV_per_atom": 2, "magnetic_order": "none"}, "notes_on_the_results": {"notes": ["Aligned by the mean electrostatic potential, HSE06's valence-band top lies 0.92 eV below r²SCAN's, and its conduction-band bottom 0.35 eV above r²SCAN's, whose gap is 1.02 eV with the supercell's settings. These values leave out spin–orbit coupling, which narrows the ground state's gap by 0.05 eV. Unless it is said below, a deep level stays put while those edges move, so its depth changes by that edge's shift.", "At the level (0/−1) the hole is localised on a single Ag (one with 5 O neighbours). Its energy is taken from the orbital that it empties, in the distorted cell with that orbital filled, since r²SCAN would spread it out, and moves with the valence-band top from r²SCAN to HSE06. It isn't known whether the defect can turn positive, since no starting structure put a second hole into the first one's distortion.", "At a charge of −1, its 7 nearest O (at first 2.29 to 2.74 Å away) move about 0.05 Å outwards. At a charge of 0 the defect has the localised hole. 72% of its orbital is on one Ag, with 9% on one O nearby. The Ag's 5 bonds to O, of 2.29 to 2.55 Å, change by between −0.29 and +0.35 Å. The Ag moves 0.29 Å relative to those neighbours.", "By these energies the crystal can't form from O₂ at 1000 K and 1 bar (−1.10 eV for O), so, of the growths that its competing phases allow, the one that needs the least of that gas is taken, whether or not it is the best. These energies put the crystal 2 meV per atom above its competing phases of other formulas, which is within the functional's error, so it is taken as level with them, which narrows the chemical potentials' range or fixes them.", "At a charge of 0 the defect can capture an electron from the conduction-band bottom, which frees 1.23 eV. The atoms then move, by 3.9 amu^½ Å in mass-weighted distance, and give 0.80 eV to phonons, so the emission peaks at 0.43 eV. Of that relaxation, 0.25 eV is the correction for the cell's size, mostly for the ions' polarisation beyond it. The motion and its forces are only those within the cell. By the forces that set off that motion, the phonons' mean energy is 53 meV, and so the Huang–Rhys factor is 15. That makes the band 0.48 eV wide at half its height in the cold, and 0.55 eV at 300 K. The two states' parabolas cross 0.06 eV up, which is the classical barrier to capture without light. Any error in HSE06's gap passes into these energies. Stiff modes rule the phonons' mean energy, so the Huang–Rhys factor is a lower bound. By these energies so much of what the capture frees goes to phonons that it would hardly give light, so its peak and width are only for information. In our tests in GaN, this method's emission peaks were 0.15 to 0.9 eV too low.", "By this method a hole also traps itself in the perfect crystal, by 0.68 eV, so no more than the rest of its depth binds it to the defect.", "With the Fermi level less than 0.30 eV below the conduction-band bottom its energy is below zero, so it would form until it had pushed the Fermi level back."]}, "run_times": {"this_property": ["Our DFT code, r²SCAN single point (16 atoms, 45 k-points): 6 s on 4 vCPUs (AMD EPYC).", "Our DFT code, HSE06 single point with band energies (16 atoms, 84 k-points, bands at 2 k-points): 1.9 min on 16 vCPUs (AMD EPYC).", "Our DFT code, r²SCAN single point with band energies (16 atoms, 100 k-points, bands at 4 k-points): 13 s on 4 vCPUs (AMD EPYC).", "Our DFT code, r²SCAN DFPT Γ-point phonons, permittivity and Born charges with their ground state (16 atoms, 120 k-points, further k-points of its own for the field's response): 1.8 min on 16 vCPUs (AMD EPYC).", "pydefect, finite-size charge corrections, 11 runs: 2 to 3 s each on 4 vCPUs (AMD EPYC), summing to 25 s.", "Its runs, timed or not, include those on the perfect crystal, and any on an element, but not those behind its hull of competing phases."]}}